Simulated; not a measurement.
{"material": "amorphous Ag₂₃Sb₂₃Se₂₇Te₂₇", "family": "infrared chalcogenide glasses", "design": {"base": "Se", "second": "Te", "second_percent": 27, "third": "Sb", "third_percent": 23, "fourth": "Ag", "fourth_percent": 23}, "nominal_atomic_percent": {"Ag": 23.0, "Sb": 23.0, "Se": 27.0, "Te": 27.0}, "method": "One cell of this glass, which learned potentials quenched from the melt and DFT then relaxed. One cell's values scatter about the glass's. The melts were cooled under a load, which was chosen to bring six trial glasses near their measured densities. So fast a quench leaves more disorder than a real glass has, and the composition may really crystallise or unmix. VASP then calculated the cells in r²SCAN+rVV10 at one k-point, without spin. A cell counts as relaxed if no force is over 0.15 eV/Å. A learned potential proposes how the ions follow a strain or a field, and directions in which it slides are pinned. That can leave one cell's modulus a fifth too high. The moduli are Voigt's averages, an upper bound. Neighbours are counted within 0.4 Å of the sum of their covalent radii but not across four-membered rings, and their means are over the atoms. The mean bond length averages each kind of bond's median. The formation energy is from the elements' crystals and molecules, whose runs had their own cutoff and k-meshes, with no correction. The electrons' responses are plain r²SCAN's. The spectrum is of independent electrons on a finer mesh, with the empty bands raised by HSE06's shift. Tauc's line is fitted where α is 100,000 to 400,000 per cm. The index is at 1550 nm, from that spectrum alone. The index leaves out the defects' absorption, below the Tauc gap or under 0.25 eV in r²SCAN. A nearly gapless cell's index can be a fifth from the others'.", "check_against_measurements": {"summary": "Against measurements on chalcogenide films and glasses, this method's mean error, and its root-mean-square error in a change, were: density 3% low and 4% (32 cases, and 1 with no value); Young's modulus 14% low and 20% (32 cases); index 7% high and 11% (18 cases); dielectric constant κ 4% high and 24% (8 cases, and 2 with no value); Tauc gap 22% low and 29% (27 cases). Over amorphous materials of all sorts, they were 1% high and 2% for 50 bond lengths, and 1% high and 13% for 53 coordination numbers. Between like materials the Tauc gap did no better than predicting no change. There were too few cases to judge dielectric constant κ. No formation energy or thermal conductivity was compared.", "properties": {"density": {"bar": "met", "least_change_taken_as_resolved": "10%"}, "Young's modulus": {"bar": "missed, with an error in a change of 20%, against a bar of 13% and 44% for predicting no change", "least_change_taken_as_resolved": "22%"}, "refractive index": {"bar": "missed, with an error in a change of 11%, against a bar of 3.5% and 22% for predicting no change", "least_change_taken_as_resolved": "13%"}, "mean bond length": {"bar": "missed, with an error in a change of 2.7% among films, against a bar of 2% and 22% for predicting no change", "least_change_taken_as_resolved": "4%"}, "mean coordination number": {"bar": "missed, with an error in a change of 13% (15% among films), against a bar of 10% and 69% for predicting no change", "least_change_taken_as_resolved": "17%"}}, "failed": {"Tauc gap, between like materials": "an error in a change of 29%, against a bar of 9% and 24% for predicting no change"}}, "atoms_in_the_cell": {"Ag": 23, "Sb": 23, "Se": 27, "Te": 27}, "density_g_per_cm3": 6.234, "youngs_modulus_gpa": 27.488, "mean_coordination": 3.72, "mean_bond_length_angstrom": 2.785, "formation_energy_ev_per_atom": -0.075, "refractive_index": 4.395, "tauc_gap_ev": 0.719, "bulk_modulus_gpa": 24.384, "shear_modulus_gpa": 10.475, "electronic_dielectric_constant": 15.793, "hse06_gap_between_levels_at_gamma_ev": 0.808, "failures": [], "structure_from_the_learned_potential": {"cubic_cell_side_angstrom": 14.083, "positions_angstrom": {"Ag": [[11.398, 1.615, 5.272], [5.929, 10.994, 9.137], [5.112, 1.247, 7.002], [0.674, 2.703, 0.207], [5.054, 13.447, 10.603], [8.075, 8.676, 1.351], [1.967, 7.7, 9.665], [7.324, 9.611, 6.937], [12.633, 11.243, 2.876], [10.212, 0.593, 10.088], [2.24, 12.942, 10.047], [6.245, 4.602, 11.684], [11.16, 7.68, 1.584], [4.008, 6.58, 2.455], [4.546, 8.465, 8.535], [4.294, 1.915, 13.606], [7.177, 9.443, 4.0], [4.714, 10.572, 6.568], [11.307, 7.248, 11.301], [8.478, 0.09, 3.611], [5.373, 5.666, 7.863], [0.244, 10.623, 12.843], [7.163, 11.412, 12.631]], "Sb": [[13.131, 1.263, 8.289], [1.234, 6.668, 13.169], [9.118, 3.842, 0.394], [12.356, 3.696, 2.719], [10.611, 12.362, 7.016], [1.55, 11.84, 4.999], [4.402, 7.876, 13.261], [12.103, 1.002, 1.415], [9.729, 10.104, 9.881], [7.306, 1.977, 8.831], [10.426, 11.233, 13.138], [0.098, 11.438, 8.916], [12.791, 7.556, 7.844], [1.311, 8.914, 1.789], [2.8, 3.661, 5.458], [3.039, 8.004, 4.994], [10.416, 3.982, 7.724], [0.236, 0.929, 4.003], [6.066, 2.867, 2.962], [13.958, 13.721, 12.168], [3.569, 12.19, 0.027], [5.216, 13.359, 4.641], [2.788, 3.754, 10.549]], "Se": [[10.559, 6.66, 8.792], [1.523, 2.84, 2.664], [13.01, 11.358, 6.62], [4.874, 2.339, 11.057], [5.603, 13.431, 13.089], [1.455, 6.289, 1.758], [1.963, 0.19, 13.652], [9.938, 9.76, 7.271], [11.742, 2.825, 9.85], [9.47, 1.324, 7.416], [6.951, 1.8, 5.133], [2.554, 4.198, 13.199], [8.279, 1.837, 11.4], [1.858, 0.293, 5.928], [5.995, 13.575, 2.181], [1.004, 1.223, 10.136], [3.951, 3.463, 7.789], [13.472, 8.489, 0.091], [7.825, 4.477, 8.497], [1.585, 5.944, 5.745], [14.074, 9.221, 3.96], [4.871, 4.795, 4.234], [12.61, 12.005, 0.242], [12.654, 1.826, 13.069], [3.873, 11.07, 4.047], [10.259, 8.62, 13.221], [0.952, 12.819, 2.657]], "Te": [[4.213, 12.951, 8.1], [11.599, 5.181, 0.425], [9.462, 5.759, 5.114], [13.368, 3.295, 6.295], [7.591, 5.969, 1.605], [8.963, 4.34, 11.674], [7.047, 8.664, 12.593], [9.349, 0.654, 0.917], [7.158, 8.496, 9.714], [11.783, 12.405, 10.141], [7.5, 11.934, 5.391], [8.703, 11.502, 1.298], [11.768, 7.22, 4.438], [3.848, 1.244, 2.223], [0.333, 5.473, 8.967], [13.279, 5.254, 11.563], [5.262, 5.198, 0.18], [5.222, 9.051, 1.751], [10.062, 9.602, 3.217], [8.166, 12.467, 10.126], [2.127, 9.355, 7.38], [4.271, 6.322, 10.481], [11.016, 13.149, 4.295], [2.766, 10.727, 11.812], [5.804, 7.545, 5.885], [9.722, 3.34, 3.714], [13.546, 9.009, 10.308]]}}, "structure_relaxed_by_dft": {"cubic_cell_side_angstrom": 14.248, "positions_angstrom": {"Ag": [[11.381, 1.515, 5.181], [5.954, 11.132, 9.251], [5.267, 1.397, 7.248], [0.604, 2.802, 0.197], [5.225, 13.678, 10.551], [8.266, 8.837, 1.352], [2.033, 7.473, 9.984], [7.174, 10.156, 6.855], [12.234, 10.873, 2.713], [10.179, 0.18, 10.16], [2.49, 12.86, 10.048], [6.309, 4.144, 12.285], [11.131, 8.582, 1.091], [4.212, 6.753, 2.63], [4.485, 8.503, 8.746], [4.63, 2.006, 13.674], [7.128, 9.387, 3.995], [4.423, 10.601, 6.811], [11.596, 7.487, 11.611], [9.035, 0.157, 3.982], [5.466, 5.713, 7.902], [0.125, 11.133, 13.039], [7.285, 11.597, 12.986]], "Sb": [[13.729, 0.751, 8.188], [1.229, 6.722, 13.263], [9.315, 4.06, 0.115], [12.313, 3.845, 2.811], [11.091, 12.372, 7.143], [1.289, 11.903, 4.804], [4.485, 7.873, 13.368], [12.038, 1.023, 1.505], [9.875, 10.022, 9.841], [7.471, 2.243, 8.87], [10.617, 11.913, 13.255], [0.254, 11.364, 8.978], [13.029, 7.626, 8.161], [1.401, 9.22, 1.621], [2.992, 3.705, 5.414], [3.003, 7.981, 5.032], [11.048, 3.623, 8.378], [0.239, 1.028, 3.833], [6.229, 2.942, 3.014], [0.025, 14.045, 12.179], [3.54, 12.468, 14.14], [5.042, 13.443, 4.554], [2.874, 3.884, 10.684]], "Se": [[10.67, 7.19, 9.063], [1.3, 3.152, 2.669], [13.092, 10.717, 6.908], [4.914, 2.327, 11.064], [5.588, 13.585, 13.059], [1.633, 6.612, 1.734], [2.065, 0.416, 13.657], [9.748, 10.072, 7.152], [12.203, 1.943, 10.067], [9.658, 1.559, 7.491], [6.855, 1.488, 5.077], [2.53, 4.309, 13.346], [8.622, 2.084, 11.302], [1.662, 0.487, 5.956], [5.632, 13.776, 2.023], [1.359, 0.995, 10.064], [3.931, 3.546, 7.818], [13.672, 8.769, 14.242], [7.848, 4.719, 8.56], [1.65, 5.883, 5.86], [0.092, 9.542, 3.812], [5.147, 4.911, 4.35], [12.725, 12.25, 0.504], [12.713, 1.805, 13.365], [3.703, 11.016, 4.231], [10.251, 9.298, 12.926], [1.274, 13.202, 2.557]], "Te": [[4.412, 13.116, 8.04], [11.585, 5.632, 0.699], [9.829, 5.548, 5.885], [13.293, 3.071, 6.592], [7.81, 6.029, 1.471], [8.894, 4.773, 11.62], [7.039, 8.836, 12.719], [9.172, 0.584, 1.134], [7.168, 8.661, 9.819], [12.062, 12.283, 10.338], [7.444, 12.07, 4.846], [8.769, 11.917, 1.208], [11.746, 7.079, 4.659], [3.919, 1.542, 2.072], [0.066, 5.298, 9.405], [13.192, 5.325, 12.019], [5.334, 5.307, 0.295], [5.456, 9.155, 1.719], [10.133, 9.171, 3.605], [8.264, 12.493, 10.421], [2.034, 9.13, 7.531], [4.458, 6.335, 10.629], [11.517, 13.08, 4.436], [2.629, 10.864, 11.95], [5.761, 7.814, 6.078], [9.732, 3.433, 3.917], [14.002, 9.009, 10.502]]}}, "run_times": ["melt and quench on the learned potential PET-MAD-S 1.6 (with VASP's single points, to correct its pressure), 6 runs (100 atoms): 4,697 to 5,477 s each on 4 vCPUs (AMD EPYC).", "r²SCAN+rVV10 relaxation in VASP, 6 runs (100 atoms): 557 to 2,729 s each on 16 vCPUs (AMD EPYC, Intel Xeon).", "r²SCAN response to a field in VASP, with no result, 3 runs: 128 to 5,590 s each on 16 vCPUs (AMD EPYC, Intel Xeon).", "r²SCAN+rVV10 elastic constants in VASP, 6 runs (100 atoms): 688 to 1,768 s each on 16 vCPUs (AMD EPYC).", "HSE06 levels in VASP, 4 runs (100 atoms): 186 to 381 s each on 16 vCPUs (AMD EPYC, Intel Xeon).", "r²SCAN optical spectrum in VASP, 4 runs (100 atoms): 557 to 901 s each on 16 vCPUs (AMD EPYC).", "r²SCAN response to a field in VASP (100 atoms): 3,643 s on 16 vCPUs (AMD EPYC).", "r²SCAN+rVV10 force constants in VASP (100 atoms): 842 s on 16 vCPUs (AMD EPYC)."]}